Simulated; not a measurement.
{"formula": "Tl2UTe2O8", "space_group": "P-1", "property": "Bader charges", "method": {"name": "r²SCAN, with Bader's analysis of the density", "program": "our DFT code", "known_error": "In our tests on over 100 crystals, our DFT code's and VASP's mean charges of an element differed by 0.01 e in the median, and by about 0.3 e at most, in perchlorates, where our DFT code's match a calculation with all the electrons."}, "notes": ["Sites are numbered by element in the order of the structure's list, and are given only where an element's atoms differ by 0.05 e or more.", "A Bader charge is not an oxidation state: in a salt it's usually smaller, and in an alloy it also counts how the atoms share the space.", "Our own script averages the atoms' charges, and gives any maximum of the density on a bond between two like atoms of a non-metal or metalloid to those atoms.", "The values leave out spin–orbit coupling.", "The remaining notes are on the crystal's structure and ground state.", "Where empty 5f levels set the gap, that in r²SCAN can be far narrower than a hybrid functional's, and we haven't tested it against measurement.", "With spin–orbit coupling a gap in r²SCAN is usually too narrow, so it needn't be nearer the real one than the gap without."], "structure": {"cell": {"a": 7.519, "b": 8.006, "c": 9.091, "alpha": 92.62, "beta": 108.17, "gamma": 108.26}, "sites": [["Tl", "2i", 0.0343, 0.413, 0.182], ["Tl", "2i", 0.2891, 0.4329, 0.5954], ["U", "2i", 0.1138, 0.9383, 0.2136], ["Te", "2i", 0.3344, 0.9063, 0.6327], ["Te", "2i", 0.3934, 0.287, 0.9832], ["O", "2i", 0.0113, 0.0821, 0.2983], ["O", "2i", 0.1643, 0.7885, 0.4316], ["O", "2i", 0.1718, 0.1404, 0.0461], ["O", "2i", 0.1811, 0.2997, 0.8098], ["O", "2i", 0.2184, 0.8016, 0.1247], ["O", "2i", 0.284, 0.7128, 0.7385], ["O", "2i", 0.4223, 0.1094, 0.377], ["O", "2i", 0.4279, 0.493, 0.1145]], "relaxed_in": "r²SCAN", "starting_structure": "a measured one from the Crystallography Open Database"}, "values": {"mean_charges_e": {"Tl": 0.79, "U": 3.05, "Te": 2.34, "O": -1.16}, "charges_of_unlike_sites_e": {"Te1": 2.31, "Te2": 2.36, "O1": -1.01, "O2": -1.21, "O3": -1.25, "O4": -1.22, "O5": -0.99, "O6": -1.22, "O7": -1.21, "O8": -1.21}, "mean_basin_volumes_Å3": {"Tl": 30.9, "U": 14.3, "Te": 20.7, "O": 15.7}}, "ground_state": {"method": "r²SCAN", "program": "our DFT code", "energy_above_hull_meV_per_atom": 0, "magnetic_order": "none"}, "run_times": {"this_property": ["Our DFT code, r²SCAN single point with Bader charges (26 atoms, 80 k-points): 34 s on 16 vCPUs (AMD EPYC)."]}}